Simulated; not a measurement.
{"material": "amorphous Hf₅₉Al₃₄Ti₇ oxide", "family": "amorphous high-κ oxides", "design": {"base": "Hf", "second": "Al", "second_percent": 34, "third": "Ti", "third_percent": 7, "fourth": null, "fourth_percent": 0, "nitrogen": 0}, "nominal_atomic_percent": {"Al": 12.01, "Hf": 20.85, "O": 64.66, "Ti": 2.47}, "method": "One cell of this glass, which learned potentials quenched from the melt and DFT then relaxed. One cell's values scatter about the glass's. Springs kept the hot anions from pairing. So fast a quench leaves more disorder than a real glass has, and the composition may really crystallise or unmix. VASP then calculated the cells in r²SCAN+rVV10 at one k-point, without spin. A cell counts as relaxed if no force is over 0.15 eV/Å. A learned potential proposes how the ions follow a strain or a field, and directions in which it slides are pinned. That can leave one cell's modulus a fifth too high. The moduli are Voigt's averages, an upper bound. Neighbours are counted within 1.32 times the cation's usual distance to its three nearest anions, and their means are over the cations. The mean bond length averages each kind of bond's median. The formation energy is from the elements' crystals and molecules, whose runs had their own cutoff and k-meshes, with no correction. The electrons' responses are plain r²SCAN's. The spectrum is of independent electrons on a finer mesh, with the empty bands raised by HSE06's shift. Tauc's line is fitted where α is 30,000 to 200,000 per cm, and no gap is given where it ends well below the cells' lowest transitions. The index is at 633 nm, from ε∞ in a finite field, with that spectrum's dispersion.", "check_against_measurements": {"summary": "Against measurements on dense films and bulk glasses of oxides and oxynitrides, this method's mean error, and its root-mean-square error in a change, were: density 1% low and 5% (45 cases); Young's modulus 18% low and 21% (29 cases); index 1% high and 3% (34 cases); dielectric constant κ 3% low and 37% (76 cases); Tauc gap 13% low and 23% (31 cases, and 1 with no value). Over amorphous materials of all sorts, they were 1% high and 2% for 50 bond lengths, and 1% high and 13% for 53 coordination numbers. No formation energy or thermal conductivity was compared.", "properties": {"density": {"bar": "met", "least_change_taken_as_resolved": "12%"}, "Young's modulus": {"bar": "missed, with an error in a change of 21% (23% among films), against a bar of 11% and 64% for predicting no change", "least_change_taken_as_resolved": "26%"}, "refractive index": {"bar": "missed, with an error in a change of 4.1% among films, against a bar of 3.5% and 19% for predicting no change", "least_change_taken_as_resolved": "7%"}, "dielectric constant κ": {"bar": "missed, with an error in a change of 37% (45% among films), against a bar of 15% and 90% for predicting no change", "least_change_taken_as_resolved": "57%"}, "Tauc gap": {"bar": "missed, with an error in a change of 23%, against a bar of 9% and 39% for predicting no change", "least_change_taken_as_resolved": "26%"}, "mean bond length": {"bar": "missed, with an error in a change of 2.7% among films, against a bar of 2% and 22% for predicting no change", "least_change_taken_as_resolved": "4%"}, "mean coordination number": {"bar": "missed, with an error in a change of 13% (15% among films), against a bar of 10% and 69% for predicting no change", "least_change_taken_as_resolved": "17%"}}}, "atoms_in_the_cell": {"Al": 12, "Hf": 21, "O": 66, "Ti": 3}, "density_g_per_cm3": 7.297, "youngs_modulus_gpa": 149.95, "mean_coordination": 5.722, "mean_bond_length_angstrom": 2.014, "formation_energy_ev_per_atom": -3.527, "static_dielectric_constant": 15.914, "refractive_index": 2.007, "tauc_gap_ev": 3.782, "bulk_modulus_gpa": 135.898, "shear_modulus_gpa": 56.967, "electronic_dielectric_constant": 3.913, "hse06_gap_between_levels_at_gamma_ev": 4.179, "failures": [], "structure_from_the_learned_potential": {"cubic_cell_side_angstrom": 10.648, "positions_angstrom": {"Al": [[6.63, 3.87, 0.451], [1.929, 0.913, 0.966], [6.676, 5.798, 5.888], [4.159, 7.847, 2.008], [4.6, 2.262, 4.454], [0.414, 3.557, 0.229], [0.914, 9.831, 6.311], [4.854, 10.535, 0.844], [5.523, 1.465, 7.658], [5.181, 7.944, 10.168], [2.131, 4.95, 8.624], [9.982, 4.937, 2.791]], "Hf": [[8.274, 10.022, 8.344], [1.823, 6.586, 0.853], [3.184, 7.026, 6.787], [5.143, 4.857, 8.357], [6.065, 9.116, 6.176], [0.987, 7.164, 3.981], [3.724, 3.392, 1.126], [8.794, 1.781, 0.831], [0.115, 7.629, 8.202], [6.816, 6.552, 2.457], [2.801, 2.279, 6.607], [7.813, 6.713, 9.213], [4.024, 5.083, 3.886], [10.589, 9.677, 10.488], [3.136, 10.07, 3.867], [10.344, 10.268, 3.058], [9.787, 1.948, 5.99], [3.094, 10.069, 8.554], [8.152, 3.316, 8.621], [10.217, 5.223, 6.306], [6.887, 10.512, 3.41]], "O": [[3.42, 6.134, 8.598], [3.97, 1.158, 8.416], [7.05, 5.345, 7.6], [7.519, 8.616, 2.758], [9.552, 6.013, 8.27], [7.82, 9.801, 5.126], [3.784, 1.265, 1.017], [8.274, 5.212, 3.03], [8.835, 2.871, 4.464], [0.841, 2.941, 6.282], [3.644, 7.272, 0.39], [0.173, 5.247, 4.368], [5.919, 5.052, 1.594], [0.264, 6.316, 2.138], [1.305, 4.959, 10.179], [6.209, 3.031, 7.967], [7.887, 8.284, 7.21], [4.879, 6.862, 3.286], [9.13, 3.704, 6.911], [10.465, 7.434, 6.104], [3.102, 1.251, 4.404], [1.003, 7.845, 10.112], [4.871, 5.895, 6.463], [5.167, 9.899, 4.565], [7.428, 2.967, 1.844], [8.745, 1.3, 7.615], [7.713, 4.769, 9.999], [1.291, 5.839, 7.37], [8.012, 7.005, 0.703], [6.439, 10.601, 7.586], [1.868, 2.672, 0.627], [4.483, 3.223, 2.928], [1.849, 8.977, 4.973], [8.501, 6.054, 5.548], [1.819, 10.516, 10.105], [10.288, 9.667, 7.645], [6.549, 10.604, 1.331], [5.821, 7.973, 1.169], [2.65, 6.346, 4.933], [2.891, 5.047, 2.048], [8.734, 10.63, 10.267], [0.038, 0.787, 1.04], [8.697, 0.681, 2.74], [3.132, 3.661, 8.052], [9.83, 2.819, 9.877], [1.896, 8.529, 7.575], [3.517, 3.653, 5.199], [5.758, 6.518, 9.344], [9.778, 9.019, 1.474], [10.597, 0.256, 5.096], [10.126, 3.571, 1.703], [6.161, 4.67, 4.526], [2.343, 7.759, 2.56], [1.666, 10.57, 2.518], [7.292, 2.268, 10.199], [6.686, 7.456, 5.134], [6.318, 1.789, 3.988], [4.782, 1.73, 6.132], [4.349, 8.701, 7.197], [4.95, 3.821, 10.26], [9.975, 8.435, 3.963], [2.008, 0.399, 6.991], [6.908, 8.724, 9.682], [9.289, 8.353, 9.446], [4.46, 9.596, 10.019], [4.167, 9.61, 2.198]], "Ti": [[7.756, 8.845, 0.859], [8.659, 7.956, 5.365], [7.362, 3.446, 3.623]]}}, "structure_relaxed_by_dft": {"cubic_cell_side_angstrom": 10.625, "positions_angstrom": {"Al": [[6.618, 3.864, 0.464], [1.938, 0.916, 0.958], [6.677, 5.775, 5.88], [4.144, 7.84, 2.002], [4.582, 2.262, 4.451], [0.404, 3.549, 0.222], [0.897, 9.81, 6.294], [4.858, 10.529, 0.83], [5.512, 1.46, 7.65], [5.173, 7.931, 10.148], [2.132, 4.934, 8.617], [9.959, 4.932, 2.775]], "Hf": [[8.258, 10.004, 8.323], [1.816, 6.58, 0.85], [3.174, 6.996, 6.777], [5.128, 4.838, 8.345], [6.055, 9.077, 6.171], [0.981, 7.148, 3.976], [3.71, 3.396, 1.12], [8.76, 1.756, 0.82], [0.11, 7.599, 8.181], [6.791, 6.557, 2.494], [2.795, 2.267, 6.6], [7.798, 6.695, 9.2], [4.01, 5.07, 3.875], [10.582, 9.655, 10.46], [3.136, 10.04, 3.863], [10.332, 10.258, 3.042], [9.758, 1.943, 5.98], [3.089, 10.032, 8.522], [8.134, 3.332, 8.595], [10.223, 5.176, 6.293], [6.863, 10.49, 3.403]], "O": [[3.413, 6.122, 8.594], [3.949, 1.155, 8.385], [7.046, 5.322, 7.592], [7.51, 8.601, 2.756], [9.529, 5.974, 8.246], [7.795, 9.778, 5.119], [3.786, 1.275, 1.006], [8.253, 5.204, 3.024], [8.811, 2.844, 4.435], [0.823, 2.972, 6.292], [3.632, 7.274, 0.38], [0.169, 5.225, 4.345], [5.907, 5.026, 1.638], [0.257, 6.316, 2.13], [1.296, 4.955, 10.165], [6.192, 3.028, 7.953], [7.856, 8.253, 7.192], [4.85, 6.86, 3.289], [9.072, 3.688, 6.86], [10.456, 7.396, 6.075], [3.089, 1.238, 4.424], [1.005, 7.833, 10.08], [4.875, 5.899, 6.447], [5.154, 9.877, 4.573], [7.415, 2.951, 1.833], [8.728, 1.29, 7.596], [7.695, 4.768, 9.996], [1.295, 5.824, 7.363], [8.005, 6.984, 0.719], [6.423, 10.573, 7.57], [1.859, 2.671, 0.626], [4.447, 3.206, 2.926], [1.836, 8.957, 4.964], [8.495, 6.028, 5.544], [1.829, 10.49, 10.087], [10.255, 9.627, 7.619], [6.554, 10.59, 1.321], [5.812, 7.944, 1.173], [2.637, 6.336, 4.917], [2.878, 5.052, 2.034], [8.726, 10.608, 10.229], [0.04, 0.787, 1.039], [8.678, 0.673, 2.729], [3.144, 3.66, 8.037], [9.807, 2.815, 9.839], [1.884, 8.508, 7.552], [3.495, 3.655, 5.198], [5.751, 6.516, 9.313], [9.769, 9.0, 1.471], [10.571, 0.256, 5.077], [10.098, 3.565, 1.695], [6.141, 4.655, 4.527], [2.335, 7.767, 2.55], [1.68, 10.565, 2.51], [7.265, 2.267, 10.166], [6.684, 7.426, 5.09], [6.287, 1.782, 3.959], [4.784, 1.749, 6.125], [4.338, 8.679, 7.192], [4.949, 3.84, 10.245], [9.945, 8.42, 3.956], [1.983, 0.399, 6.987], [6.901, 8.704, 9.672], [9.268, 8.325, 9.433], [4.467, 9.586, 9.989], [4.18, 9.606, 2.19]], "Ti": [[7.759, 8.813, 0.849], [8.647, 7.923, 5.341], [7.341, 3.445, 3.603]]}}, "run_times": ["melt and quench on the learned potential PET-MAD-S 1.6 (with VASP's single points, to correct its pressure), 6 runs (99 to 102 atoms): 5,761 to 7,448 s each on 4 vCPUs (AMD EPYC).", "r²SCAN+rVV10 relaxation in VASP, 6 runs (99 to 102 atoms): 342 to 1,241 s each on 16 vCPUs (AMD EPYC).", "r²SCAN response to a field in VASP, 4 runs (99 to 102 atoms): 901 to 1,968 s each on 16 vCPUs (AMD EPYC).", "r²SCAN+rVV10 force constants in VASP, 4 runs (99 to 102 atoms): 643 to 770 s each on 16 vCPUs (AMD EPYC, Intel Xeon).", "r²SCAN+rVV10 elastic constants in VASP, 6 runs (99 to 102 atoms): 776 to 1,648 s each on 16 vCPUs (AMD EPYC, Intel Xeon).", "HSE06 levels in VASP, 4 runs (99 to 102 atoms): 132 to 260 s each on 16 vCPUs (AMD EPYC, Intel Xeon).", "r²SCAN optical spectrum in VASP, 4 runs (99 to 102 atoms): 595 to 1,193 s each on 16 vCPUs (AMD EPYC, Intel Xeon)."]}